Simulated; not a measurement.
{"formula": "Ba2AgIn", "space_group": "P4/mmm", "property": "electric field gradients and quadrupole couplings", "method": {"name": "r²SCAN", "program": "dft", "known_error": "In our tests on 74 crystals, 83 quadrupole couplings of various elements lay typically 10% from the measured ones, and within 25% four times in five, though small ones can be far off."}, "notes": ["The gradients are for atoms at rest. Vzz is the tensor's principal value of largest size. A coupling is the size of eQVzz/h, for the isotope's tabulated quadrupole moment Q (Stone, IAEA, INDC(NDS)-0833, 2021).", "Spin–orbit coupling is left out, which can move the gradients at and beside In. In our tests it moved some heavy elements' by next to nothing, and Bi's in Bi₂Se₃ by over half."], "caution": "Some of these results are doubtful; see the notes after them.", "values": {"sites": {"Ba": {"Vzz_1e21_V_per_m2": -1.86, "asymmetry": 0.0, "isotope": "137Ba", "quadrupole_coupling_size_MHz": 10.6, "highest_NQR_line_MHz": 5.3}, "Ag": {"Vzz_1e21_V_per_m2": -1.63, "asymmetry": 0.0}, "In": {"Vzz_1e21_V_per_m2": -12.7, "asymmetry": 0.0, "Vzz_axis": "along c", "isotope": "115In", "quadrupole_coupling_size_MHz": 236, "highest_NQR_line_MHz": 39.4}}}, "structure": {"cell": {"a": 4.07, "c": 8.782}, "sites": [["Ba", "2g", 0, 0, 0.24], ["Ag", "1c", 0.5, 0.5, 0], ["In", "1d", 0.5, 0.5, 0.5]], "relaxed_in": "r²SCAN", "starting_structure": "a calculated one from the Alexandria database"}, "ground_state": {"method": "r²SCAN", "program": "dft", "energy_above_hull_meV_per_atom": 52, "magnetic_order": "none"}, "notes_on_the_results": {"notes": ["By Löwdin's projections, In's p orbital along the axis of Vzz holds 0.83 electrons, and the two across it 0.61 each on average. These counts move charge from anions to cations, so they compare only between sites with like neighbours, and to about 0.03 electron. In our tests such counts followed large changes of a gradient, but not always those of about 10%.", "At Ba and Ag, a coarser mesh of k-points may change the gradient by up to a quarter, or by 0.04 × 10²¹ V/m² where it is small.", "The remaining notes are on the crystal's structure and ground state.", "The crystal's relaxation began in space group Pmmm with 4 atoms in the primitive cell, and ended within 0.03 Å of the higher symmetry of space group P4/mmm.", "Another structure of this formula, one from Alexandria in space group P2_1/m, lies 20 meV per atom below the crystal."]}, "run_times": {"this_property": ["r²SCAN single point with electric field gradients (4 atoms, 7,056 k-points): 30 s on 16 vCPUs (Intel Xeon).", "r²SCAN single point with electric field gradients (4 atoms, 2,700 k-points): 26 s on 4 vCPUs (Intel Xeon).", "r²SCAN single point (4 atoms, 1,440 k-points): 43 s on 4 vCPUs (Intel Xeon).", "Together these used 13 vCPU-minutes."]}}